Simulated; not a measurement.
{"formula": "Y3AlSe6", "space_group": "Cmc2_1", "property": "relaxed structure and formation energy", "method": {"name": "r²SCAN+rVV10", "program": "dft", "known_error": "On compounds with a large volume per atom in our tests, it missed measured formation enthalpies by 0.06 eV per atom and volumes by 1.7% on average. Its competing phases and elements may have used one too. Put on one zero, their energies agreed within 0.13 meV per atom in nine of ten, but about one magnetic run in fifty ended in another state."}, "notes": ["A learned potential took the relaxation's first steps, and DFT finished it. No distortion of lower symmetry was looked for, except any that an order of spins or orbitals brings, so the crystal may be unstable against one.", "The hull is built from a list of measured and predicted phases of these elements, in the same method. Most of those were relaxed by a learned potential and then loosely by DFT, which in a few left the potential's cell as it was.", "In our tests the cohesive energies of 22 transition metals missed by 0.4 eV per atom on average, and a compound carries its elements' errors in proportion.", "A label such as Y1 counts that element's sites, in the structure's order.", "The formation energy is relative to hcp Y (ferromagnetic in r²SCAN+rVV10, unlike the real metal; the moments lower that metal by about 40 meV per Y atom), fcc Al and trigonal Se.", "Our list of phases has no other structure of this formula, so none was compared.", "The gap in r²SCAN+rVV10 is typically 20 to 30% too narrow, by our tests."], "values": {"formation_energy_eV_per_atom": -1.89, "energy_above_hull_meV_per_atom": 2, "cohesive_energy_eV_per_atom": 5.19, "band_gap_eV": 2.13, "gap_is_direct": true, "least_direct_gap_eV": 2.13, "density_g_per_cm3": 4.95, "volume_Å3_per_atom": 25.76, "magnetic_order": "none", "dimensions_of_bonding": 3, "is_polar": true, "nearest_neighbours_Å": {"Al–Se": 2.38, "Y–Se": 2.79}, "neighbours": {"Y1 and Y2": "7 Se at 2.79 to 3.18 Å", "Al": "4 Se (3 at 2.38 and 1 at 2.42 Å) [AlSe₄ tetrahedron, angles 99 to 118°]", "Se1 and Se4": "1 Al at 2.38 Å and 3 Y at 2.87 to 3.18 Å", "Se2": "1 Al at 2.42 Å and 4 Y at 3.06 Å", "Se3": "4 Y at 2.79 to 2.90 Å"}, "shortest_distances_of_other_pairs_Å": {"Y–Al": 3.68}, "lowest_mixture_of_other_formulas": [{"formula": "Y2Se3", "space_group": "Fddd", "share_of_atoms": 0.75, "formation_energy_eV_per_atom": -2.192, "structure_is_from": "the Materials Project"}, {"formula": "Al2Se3", "space_group": "Pnma", "share_of_atoms": 0.25, "formation_energy_eV_per_atom": -0.996, "structure_is_by_analogy": true}], "energy_above_that_mixture_meV_per_atom": 2}, "structure": {"cell": {"a": 11.152, "b": 13.795, "c": 6.698}, "sites": [["Y", "4a", 0, 0.0969, 0], ["Y", "8b", 0.183, 0.4014, 0.0986], ["Al", "4a", 0, 0.2973, 0.6368], ["Se", "4a", 0, 0.2813, 0.2836], ["Se", "4a", 0, 0.4585, 0.7785], ["Se", "8b", 0.1633, 0.0344, 0.2978], ["Se", "8b", 0.1668, 0.2321, 0.813]], "relaxed_in": "r²SCAN+rVV10", "before_relaxation": {"source": "a calculated one from the Alexandria database", "space_group": "Cmc2_1", "cell": {"a": 11.214, "b": 13.965, "c": 6.766}, "sites": [["Y", "4a", 0, 0.0969, 0], ["Y", "8b", 0.1834, 0.4015, 0.0988], ["Al", "4a", 0, 0.2982, 0.6375], ["Se", "4a", 0, 0.2821, 0.2834], ["Se", "4a", 0, 0.459, 0.7796], ["Se", "8b", 0.163, 0.0331, 0.2979], ["Se", "8b", 0.1669, 0.2325, 0.8143]]}}, "notes_on_the_results": {"notes": ["Through its 7 Se, Y1 shares edges with 8 Y and 1 Al, and corners with 2 Y and 1 Al. Through its 7 Se, Y2 shares a face with 1 Y, edges with 5 Y and 1 Al, and corners with 5 Y and 3 Al. Through its 4 Se, Al shares edges with 3 Y, and corners with 7 Y.", "The Al₂Se₃ in the mixture lies 5 meV per atom below a measured form, which is in space group Cc (COD 2310488).", "The relaxed crystal is itself among the listed phases, one from Alexandria.", "No moments survive from a start with parallel spins.", "The band gap is direct, at the zone-boundary point k = (0, 1, 0). The valence bands are as high at Γ, to within 0.01 eV. Here k is in the reciprocal axes of the conventional cell."]}, "run_times": {"relaxation_and_ground_state": ["The learned potential PET-MAD, first guess at the structure, which DFT may not use (20 atoms): 15 s on 4 vCPUs (AMD EPYC).", "r²SCAN+rVV10 single point, 2 runs (20 atoms): 40 s (16 k-points, spin-polarised) and 48 s (90 k-points) on 4 vCPUs (Intel Xeon 6975P-C).", "r²SCAN+rVV10 relaxation (20 atoms, 16 k-points, 7 steps): 31 s on 4 vCPUs (AMD EPYC).", "r²SCAN+rVV10 single point with band energies, 2 runs (20 atoms, 16 k-points): 43 s (bands at 28 k-points) and 48 s (bands at 47 k-points) on 4 vCPUs.", "Together these used 15 vCPU-minutes."]}}